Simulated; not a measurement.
{"title": "Diffusion of Ni through ordered TiAlN₂, by N vacancies", "series": ["Guests in ordered TiAlN₂, on the N site", "Ni in conducting nitrides, on a non-metal's site"], "method": "Plane-wave PAW DFT in our DFT code, in a neutral periodic cell of the ideal crystal, of fixed size, at 0 K, with no zero-point energy or spin–orbit coupling. The learned potential PET-OMat-S 1.0 proposed starting structures, and gives none of the values. r²SCAN relaxed them with quicker settings: a 2×2×2 k-mesh, a smearing of 0.2 eV, coarser grids, larger cores for a host's late metals, and plane waves that fade out around 390 eV. r²SCAN's energies are single points at those structures, on a 6×6×6 mesh (interpolated from a coarser one) with that cutoff at 510 eV and a search for lower electronic and magnetic states, and are extrapolated from a smearing of 0.1 eV to none. PBEsol, RPBE and optB86b-vdW gave single points on the coarse mesh, with spin only where r²SCAN has moments and with those structures stretched to each one's own lattice, and take r²SCAN's correction for the mesh. HSE06 did likewise at r²SCAN's lattice, for r²SCAN's lowest form and highest saddle alone, though a hybrid on so coarse a mesh is unreliable in a conductor.", "search": "The potential found 15 forms and tried 65 paths between them. r²SCAN then made 15 relaxations, screened the saddles that could matter by single points, and made 7 climbing-image elastic bands, from bent starts. No saddle's vibrations were calculated. The search allows one vacancy, within 5.1 Å of the guest, and at most one host atom on a wrong site, so it leaves out clusters of vacancies. This is diffusion through the perfect lattice, while in a real film grain boundaries are often much faster.", "definitions": "The migration barrier is the highest saddle of the lowest path found on which the guest can travel without end, over the defect's lowest form. The pair has to travel as a whole, so the vacancy must also get round the guest, or leave it and come back. A binding energy is positive where the two attract. The activation energies are the highest saddle over the lone guest on its site, with and without the cost of making the vacancy, and hold at low temperature while few guests are paired. But where a vacancy costs less than the binding energy, most guests on these sites are paired in equilibrium, so the one with equilibrium vacancies counts from the pair, and equals the migration barrier. Clusters aren't allowed for. A guest that prefers another sort of site has to pay that difference too. A removed host atom joins its own pure element (hexagonal close-packed Ti; face-centred cubic Al; N₂ gas), so energies for different sites aren't for one equilibrium. A relaxation volume is by how much the defect would swell the crystal at a fixed shape (which the bulk modulus also assumes), and directions are on the conventional cell's three axes.", "known_errors": "Against measurements, the main method's activation energies with equilibrium vacancies, taken at a pure element's chemical potential or midway between the two and not at these records' narrower limits, were 51% off on average (2.25 eV, and at worst 101% too high, for Mo in MoSi₂) for 10 cases in TiC, ZrC, NbC, NiAl, MoSi₂, TiSi₂, CoSi₂ and TiN, and 9 were too high. That misses our mark for the values. The other functionals erred alike. The cell's size and the search's limits explain a part. The rest, which wasn't tested, is probably that real samples are off stoichiometry, and diffuse by clusters of defects or along boundaries. So diffusion in a real film may be many decades faster. The barrier wasn't checked apart from the other terms. In tests, a final mesh 1.6 times as dense moved 9 barriers by 0.01 eV on average (0.4% of their size, and 0.03 eV at most), and 21 vacancies' formation energies by 0.03 eV on average (1.4% of their size, and 0.13 eV at most). Cells of twice the size moved 14 barriers by 0.09 eV on average (3.0% of their size, and 0.39 eV at most), and 12 vacancies' formation energies by 0.07 eV on average (2.3% of their size, and 0.29 eV at most). VASP in our DFT code's place moved 7 barriers by 0.01 eV on average (0.3% of their size, and 0.02 eV at most), and 4 vacancies' formation energies by 0.01 eV on average (0.3% of their size, and 0.02 eV at most). The search can miss a lower path or form. Of 53 routes that a test searched again, twice as hard and with other potentials, 4 ended with a saddle or a resting form over 0.1 eV lower, and 2 with one that much higher, by up to 23% of the barrier. Binding energies are less sure in proportion. The denser mesh moved 7 of them by 0.03 eV on average (9% of their size, and 0.06 eV at most), and the larger cells moved 10 by 0.04 eV (10%, and 0.14 eV at most).", "host": {"name": "ordered TiAlN₂", "structure": "rock salt with its two metals in the γ-LiFeO₂ order, as a model of the random alloy", "space_group": "I4_1/amd (141)", "r²SCAN lattice constants, Å": [4.155, 4.155, 8.316], "r²SCAN bulk modulus, GPa": 278, "supercell": "128 sites, at least 11.75 Å from their images", "formation energy, eV per atom": {"r²SCAN": -1.56, "PBEsol": -1.51, "RPBE": -1.14, "optB86b-vdW": -1.54}, "r²SCAN mean Bader charges, e": {"Ti": 1.85, "Al": 2.54, "N": -2.19}}, "values": {"migration barrier, eV": {"r²SCAN": 3.69, "PBEsol": 3.35, "RPBE": 3.2, "optB86b-vdW": 3.44, "HSE06": 3.59}, "vacancy's formation energy, eV": {"against pure N": {"r²SCAN": 4.14, "PBEsol": 3.79, "RPBE": 3.1, "optB86b-vdW": 3.96}}, "activation energy with equilibrium vacancies, eV": {"against pure N": {"r²SCAN": 6.77, "PBEsol": 6.39, "RPBE": 5.44, "optB86b-vdW": 6.56}}, "binding energy of the lowest pair, eV": {"r²SCAN": 1.06, "PBEsol": 0.75, "RPBE": 0.86, "optB86b-vdW": 0.83}, "activation energy at a fixed concentration of vacancies, eV": {"r²SCAN": 2.63, "PBEsol": 2.6, "RPBE": 2.34, "optB86b-vdW": 2.6}, "r²SCAN binding energy of a pair 5.09 Å apart, partly with the quicker settings, eV": -0.01, "the path's highest hop that moves the guest": {"in which": "the guest moves 2.57 Å", "its top over the lowest pair, eV": {"r²SCAN": 1.36, "PBEsol": 1.13, "RPBE": 1.17, "optB86b-vdW": 1.26}}, "directions": "That barrier is for travel in all three dimensions.", "agreement": "r²SCAN, PBEsol, RPBE and optB86b-vdW put the migration barrier from 3.20 to 3.69 eV, a spread of 13% of r²SCAN's value."}, "rates": {"about": "Each is log₁₀ of a rate in s⁻¹, as ν exp(−E/kT) with that functional's energy. ν is 12 THz, the frequency in a sine-shaped well of the limiting hop's r²SCAN height, length and mass. That leaves out the entropy and the number of equivalent hops, which can add two or more decades, and an error of 0.1 eV is 0.75 decades at 400 °C.", "one pair's passages over the highest saddle": {"100 °C": {"r²SCAN": -36.8, "PBEsol": -32.2, "RPBE": -30.1, "optB86b-vdW": -33.3}, "400 °C": {"r²SCAN": -14.6, "PBEsol": -12.0, "RPBE": -10.9, "optB86b-vdW": -12.7}, "800 °C": {"r²SCAN": -4.3, "PBEsol": -2.7, "RPBE": -2.0, "optB86b-vdW": -3.1}}}, "the lowest form, in r²SCAN": {"form": "The guest is on a site of N, 0.33 Å from its centre. Empty site: N (2.5 Å from the guest).", "guest's nearest atoms' distances, Å": {"Al": [2.12, 2.16, 2.43], "Ti": [2.16, 2.16, 2.37]}, "guest's Bader charge, e": -2.16, "guest's Bader volume, Å³": 17.7, "guest's moment, μB": 0.01, "relaxation volume, Å³": 9.4, "atoms around the guest (x y z from it, Å)": "Al 0.00 2.10 -0.30; Ti -2.13 -0.35 -0.14; Ti 2.13 -0.35 -0.14; Al 0.00 -0.47 2.11; Ti 0.00 -0.37 -2.34; Al 0.00 -2.43 -0.18; N 2.12 1.81 -0.32; N -2.12 1.81 -0.32; N 0.00 1.81 -2.23; N -2.12 -0.37 2.03; N 2.12 -0.37 2.03; N 0.00 -2.45 1.85; Ti 1.88 1.70 1.82; Ti -1.88 1.70 1.82; N 2.08 -0.33 -2.36; N -2.08 -0.33 -2.36; N -2.11 -2.42 -0.27; N 2.11 -2.42 -0.27; N 0.00 -2.42 -2.20"}, "the highest saddle, in r²SCAN": {"on a hop in which": "an atom of N moves 3.07 Å", "that atom's nearest atoms' distances, Å": {"Al": [1.78], "Ni": [1.83], "Ti": [1.87, 2.22]}, "guest's nearest atoms' distances, Å": {"N": [1.83], "Ti": [2.17, 2.22, 2.27], "Al": [2.21, 2.23, 2.35]}, "guest's Bader charge, e": -1.46, "guest's Bader volume, Å³": 14.8, "guest's moment, μB": -0.01, "relaxation volume, Å³": 15.2, "atoms around the guest (x y z from it, Å)": "N 0.88 1.40 0.77; Ti -2.14 -0.35 -0.01; Al 0.09 -0.40 2.17; Ti 2.21 -0.20 0.01; Al -0.26 2.19 -0.34; Ti 0.01 -0.33 -2.24; Al 0.02 -2.35 -0.06; N -2.12 1.85 -0.17; N 0.01 1.84 -2.14; N -2.10 -0.29 2.14; N -2.07 -0.28 -2.24; N 2.10 -0.26 -2.23; N 0.03 -2.39 1.96; N 2.18 -0.32 2.20; N 0.02 -2.37 -2.08; N 2.13 -2.32 -0.14; N -2.11 -2.38 -0.15; Ti -2.03 1.77 1.97; Ti 2.12 1.80 2.12"}, "path": {"about": "Energies here are r²SCAN's with the quicker settings, over form A, which is the lowest with the final ones. These hops can be repeated without end, and each round advances the guest by 2.08 Å along [0 0 1] on average.", "forms": {"A": {"energy, eV": 0.0, "form": "The guest is on a site of N, 0.33 Å from its centre. Empty site: N (2.5 Å from the guest)."}, "B": {"energy, eV": 0.69, "form": "The guest is on a site of N, 0.24 Å from its centre. Empty site: N (2.8 Å from the guest)."}}, "hops": [{"from": "A", "to": "B", "in which": "an atom of N moves 3.07 Å", "top, eV": 3.69}, {"from": "B", "to": "B", "in which": "the guest moves 2.57 Å", "top, eV": 1.4}, {"from": "B", "to": "A", "in which": "an atom of N moves 3.07 Å", "top, eV": 3.69}, {"from": "A", "to": "A", "in which": "the guest moves 2.23 Å", "top, eV": 0.47}]}, "run_times": ["r²SCAN relaxation of the perfect supercell, in our DFT code (128 atoms): 61 s on 16 vCPUs (AMD EPYC).", "r²SCAN single points at the full cutoff, on the fine mesh with a search for lower electronic states, and on the coarse mesh, in our DFT code, 8 runs (127 to 128 atoms): 960 to 2,225 s each on 16 vCPUs (AMD EPYC).", "single points in PBEsol, RPBE, optB86b-vdW, in our DFT code, 4 runs (127 to 128 atoms): 66 to 4,330 s each on 8 vCPUs (AMD EPYC).", "relaxations of a reference crystal or molecule in each functional, in our DFT code, 10 runs (1 to 8 atoms): 4 to 107 s each on 8 vCPUs (AMD EPYC).", "a search for forms and paths with the learned potential PET-OMat-S 1.0, which only proposes structures (127 atoms): 666 s on 8 vCPUs (AMD EPYC).", "a stretch of the search for the lowest path, which is many r²SCAN relaxations and elastic bands, in our DFT code, 5 runs (127 atoms): 132 to 3,688 s each on 16 vCPUs (AMD EPYC, Intel Xeon).", "single points in HSE06, in our DFT code (127 atoms): 605 s on one H200.", "a search for single sites' forms with the learned potential PET-OMat-S 1.0, which only proposes structures, 2 runs (127 to 128 atoms): 53 to 343 s each on 4 vCPUs (AMD EPYC, Intel Xeon).", "r²SCAN relaxations of one site, in our DFT code, 2 runs (127 to 128 atoms): 102 to 125 s each on 8 vCPUs (AMD EPYC)."]}